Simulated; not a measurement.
{"formula": "Ca2SiB2O7", "space_group": "P-42_1m", "property": "point defect", "of": {"defect": "La on Ca's site"}, "method": {"name": "HSE06 supercell at one k-point, with the atoms held where r²SCAN left them after a search in PBEsol, and corrected for its size", "program": "VASP 6.6.1, with our DFT code for the band gap and the permittivities, and pydefect 0.10.1 for the correction"}, "notes": ["Charges from +1 to −3 were calculated, in a supercell of 96 atoms whose images lie 10.0 Å apart. There, at one mean-value k-point, away from Γ, VASP relaxed 20 defect structures with PBEsol, and then, with r²SCAN, the best at each charge that the defect held. A relaxation stops, often at its first step in the second functional, once it is predicted to gain under 4 meV more in the first or 8 meV in the second, and that gain is counted. One that runs out of steps may have up to 50 meV left. The size correction (after Kumagai and Oba) uses a static permittivity of 7.6 to 9.4 by axis.", "VASP then ran HSE06 on five of the defect's structures and on the perfect cell, with the atoms held. Those are the states that were stable in r²SCAN or might become so, with any other spin that lay lowest in PBEsol but that neither of the two could hold, and the hybrid hasn't tested any other charge. The valence-band top is the perfect cell's highest level, moved by r²SCAN's step from its k-point to the true top, and the gap of 7.7 eV is HSE06's by our DFT code.", "Where La has a partly filled d or f shell, its levels are less sure, since its structures and spins come from semilocal functionals, and a hybrid too can misplace such a shell.", "This La has its usual valence at a charge of +1, so at −1 and −3 the last electrons may be trapped on the host's atoms beside it. Only the nearest neighbours are listed, so longer bonds may be left out.", "The remaining notes are on the crystal's structure and ground state.", "The gap in r²SCAN is typically 20 to 30% too narrow, by our tests."], "caution": "Some of these results are doubtful; see the notes after them.", "values": {"host_band_gap_eV": 7.72, "stable_charges": [1, -1, -3], "transition_levels": [{"charges": "+1/-1", "above_valence_band_eV": 6.15, "below_conduction_band_eV": 1.58}, {"charges": "-1/-3", "above_valence_band_eV": 6.86, "below_conduction_band_eV": 0.86}]}, "structure": {"cell": {"a": 7.103, "c": 4.806}, "sites": [["Ca", "4e", 0.1604, 0.6604, 0.4895], ["Si", "2a", 0, 0, 0], ["B", "4e", 0.3671, 0.8671, 0.0381], ["O", "2c", 0, 0.5, 0.8413], ["O", "4e", 0.3559, 0.8559, 0.7513], ["O", "8f", 0.0788, 0.1763, 0.813]], "relaxed_in": "r²SCAN", "starting_structure": "a measured one from the Crystallography Open Database"}, "ground_state": {"method": "r²SCAN", "program": "our DFT code", "energy_above_hull_meV_per_atom": 0, "magnetic_order": "none"}, "notes_on_the_results": {"notes": ["As the Fermi level rises through the gap, the defect's charge goes from +1 to −1, then −3. (+1/−1) lies 6.15 eV above the valence-band top and 1.58 eV below the conduction-band bottom. It takes more than one electron at once (negative U), and there the charge 0 lies 0.38 eV higher. (−1/−3) lies 6.86 eV above the valence-band top and 0.86 eV below the conduction-band bottom. It takes more than one electron at once (negative U), and there the charge −2 lies 0.30 eV higher.", "Counting from the valence-band top, the study from r²SCAN's energies, in the same gap, has (+1/−1) at 6.18 eV; (−1/−3) at 6.84 eV.", "At a charge of +1, it has 8 O at 2.36 to 2.59 Å, where Ca had 8 O at 2.33 to 2.58 Å. At a charge of −1, it has 8 O at 2.34 to 2.67 Å, where Ca had 8 O at 2.33 to 2.58 Å. At a charge of −3, it has 7 O at 2.32 to 2.77 Å, where Ca had 8 O at 2.33 to 2.58 Å (of which 1 O is now 2.94 Å away), and lies 0.5 Å off the site, and 2 O atoms have moved 1.0 Å off their sites.", "HSE06 often makes so wide a gap too narrow, by a few tenths of an eV or, in the widest, by over 2 eV, so levels may lie further from one edge or both than is given, and one just inside the true gap may be missed."], "on_the_method": {"known_error": "Twenty donors' levels were 0.13 eV from measured ones on average, but the eight deeper than 0.1 eV were 0.3 off and the worst 1.2."}}, "run_times": {"this_property": ["Our DFT code, r²SCAN single point (24 atoms, 48 k-points): 16 s on 4 vCPUs (Intel Xeon).", "Our DFT code, HSE06 single point with band energies (24 atoms, 36 k-points, bands at 1 k-point): 24 s on 16 vCPUs (AMD EPYC).", "Our DFT code, r²SCAN single point with band energies (24 atoms, 108 k-points, bands at 4 k-points): 21 s on 4 vCPUs (Intel Xeon).", "Our DFT code, r²SCAN DFPT Γ-point phonons, permittivity and Born charges with their ground state (24 atoms, 48 k-points, further k-points of its own for the field's response): 52 s on 16 vCPUs (AMD EPYC).", "pydefect, finite-size charge corrections, 25 runs: 1 to 3 s each on 4 vCPUs (AMD EPYC), summing to 36 s.", "Its runs, timed or not, include those on the perfect crystal, and the semilocal search for the defect's structures."]}}